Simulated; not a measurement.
{"formula": "Mg4Te3S", "space_group": "Pmn2_1", "property": "effective masses", "method": {"name": "r²SCAN+rVV10 without spin–orbit coupling or phonons, as the bare bands' conductivity masses, averaged over each edge's carriers at 300 K", "program": "The DFT code and BoltzTraP2 26.3.1", "known_error": "In our tests against HSE06 with spin–orbit coupling, r²SCAN's mean masses were 8% off for the electrons of 12 semiconductors and 13% off for the holes of nine, which were mostly too light."}, "notes": ["A carrier's mass is the harmonic mean over directions.", "The distance to the next band is the least at one k-point, among the states within 0.1 eV of the edge.", "Spin–orbit coupling on its heavy atoms can change the masses markedly.", "Coordinates of k are in the reciprocal axes of the conventional cell.", "The remaining notes are on the crystal's structure and ground state.", "The gap in r²SCAN+rVV10 is typically 20 to 30% too narrow, by our tests.", "With spin–orbit coupling a gap in r²SCAN+rVV10 is usually too narrow, so it needn't be nearer the real one than the gap without."], "caution": "Some of these results are doubtful; see the notes after them.", "structure": {"cell": {"a": 8.837, "b": 7.648, "c": 7.172}, "sites": [["Mg", "2a", 0, 0.1335, 0], ["Mg", "2a", 0, 0.8259, 0.4546], ["Mg", "4b", 0.2308, 0.6783, 0.0009], ["Te", "2a", 0, 0.1581, 0.6114], ["Te", "4b", 0.2481, 0.3301, 0.1127], ["S", "2a", 0, 0.8285, 0.1112]], "relaxed_in": "r²SCAN+rVV10", "starting_structure": "a calculated one from the Alexandria database"}, "values": {"electron_mass_mₑ": 0.23, "electron_masses_by_direction_mₑ": {"along c": 0.22, "along a": 0.23, "along b": 0.24}, "electron_density_of_states_mass_mₑ": 0.22, "effective_density_of_conduction_states_at_300_K_per_cm3": 2.7e+18, "conduction_bottom_at": "Γ", "distance_to_the_next_conduction_band_eV": 0.45, "hole_mass_mₑ": 1.2, "hole_masses_by_direction_mₑ": {"along a": 0.48, "along c": 2.5, "along b": 8.2}, "hole_density_of_states_mass_mₑ": 2.6, "effective_density_of_valence_states_at_300_K_per_cm3": 1e+20, "valence_top_at": "near k = (0, 0.25, 0)", "distance_to_the_next_valence_band_eV": 0.0}, "ground_state": {"method": "r²SCAN+rVV10", "program": "dft", "energy_above_hull_meV_per_atom": 28, "magnetic_order": "none"}, "notes_on_the_results": {"notes": ["With spin–orbit coupling the valence top is at Γ, so the holes' masses may differ from these.", "The remaining notes are on the crystal's structure and ground state.", "Learned potentials relaxed some other structures of this formula and put them higher, and DFT didn't calculate them, so one may still be lower."]}, "run_times": {"this_property": ["r²SCAN+rVV10 single point with band energies, 6 runs (16 atoms, 24 k-points): from 16 s (bands at 30 k-points) to 61 s (bands at 320 k-points) on 16 vCPUs (AMD EPYC), summing to 3.7 min.", "r²SCAN+rVV10 single point with band energies (16 atoms, 24 k-points, bands at 1 k-point): 14 s on 4 vCPUs (AMD EPYC).", "BoltzTraP2, band interpolation and Boltzmann transport (16 atoms, 8 bands, 678 irreducible k-points): 11 s on 4 vCPUs (Intel Xeon).", "Together these used 61 vCPU-minutes."]}}